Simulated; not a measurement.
{"formula": "La5PtZn4", "space_group": "P4/mmm", "property": "electric field gradients and quadrupole couplings", "method": {"name": "r²SCAN", "program": "dft", "known_error": "These runs use the DFT code's usual PAW data, as the ground state did."}, "notes": ["The gradients are for atoms at rest. Vzz is the tensor's principal value of largest size. A coupling is the size of eQVzz/h, for the isotope's tabulated quadrupole moment Q (Stone, IAEA, INDC(NDS)-0833, 2021). A site's number counts its element's sites in the structure's order.", "Spin–orbit coupling is left out, which can move the gradients at and beside Pt. In our tests it moved some heavy elements' by next to nothing, and Bi's in Bi₂Se₃ by over half.", "We haven't compared a gradient at Pt with measurement, so the known error doesn't cover it.", "The gradients are those of the magnetic state, whose order, uneven filling of the orbitals or slight distortion can give a site a gradient or an asymmetry that the structure's symmetry forbids. Where it makes a site's atoms differ, the largest is given. An NQR line leaves out the hyperfine field of that order, which would split it."], "caution": "Some of these results are doubtful; see the notes after them.", "structure": {"cell": {"a": 3.747, "c": 18.58}, "sites": [["La", "1a", 0, 0, 0], ["La", "2g", 0, 0, 0.2019], ["La", "2g", 0, 0, 0.4072], ["Pt", "1d", 0.5, 0.5, 0.5], ["Zn", "2h", 0.5, 0.5, 0.1011], ["Zn", "2h", 0.5, 0.5, 0.2999]], "relaxed_in": "r²SCAN", "starting_structure": "a calculated one from the Alexandria database"}, "values": {"sites": {"La1": {"Vzz_1e21_V_per_m2": 0.72, "asymmetry": 0.0, "isotope": "139La", "quadrupole_coupling_size_MHz": 3.59, "highest_NQR_line_MHz": 0.77}, "La2": {"Vzz_1e21_V_per_m2": 1.05, "asymmetry": 0.0, "isotope": "139La", "quadrupole_coupling_size_MHz": 5.23, "highest_NQR_line_MHz": 1.12}, "La3": {"Vzz_1e21_V_per_m2": 2.15, "asymmetry": 0.0, "isotope": "139La", "quadrupole_coupling_size_MHz": 10.7, "highest_NQR_line_MHz": 2.29}, "Pt": {"Vzz_1e21_V_per_m2": -6.14, "asymmetry": 0.0, "Vzz_axis": "along c"}, "Zn1": {"Vzz_1e21_V_per_m2": 0.03}, "Zn2": {"Vzz_1e21_V_per_m2": 0.91, "asymmetry": 0.0, "isotope": "67Zn", "quadrupole_coupling_size_MHz": 2.67, "highest_NQR_line_MHz": 0.801}}}, "ground_state": {"method": "r²SCAN", "program": "dft", "energy_above_hull_meV_per_atom": 32, "magnetic_order": "ferrimagnetic", "kind_of_order_is_decided_in_this_method": false}, "notes_on_the_results": {"notes": ["By Löwdin's projections in the DFT code, Pt's d orbitals hold 9.02 electrons, and dxy + dx²−y² − (dxz + dyz)/2 − dz² is 0.00, with z along the axis of Vzz. These counts move charge from anions to cations, so they compare only between sites with like neighbours, and to about 0.03 electron. A positive imbalance makes Vzz more positive, but uneven p orbitals, which aren't counted, often outweigh it.", "The gradient at Pt is what is left of large parts that cancel.", "At La1, La2, La3, Zn1 and Zn2, a coarser mesh of k-points may change the gradient by up to a quarter, or by 0.04 × 10²¹ V/m² where it is small.", "At Zn1 the asymmetry comes out as 0.00, and 67Zn's coupling and highest NQR line as 0.082 and 0.025 MHz. Only Vzz is given as a value, and it shows only that the gradient is near zero, since in a metal so small a one may be mostly the k-mesh's noise.", "The remaining notes are on the crystal's structure and ground state.", "The magnetic order is undecided, since the lowest states are too close to rank with confidence. DFT often gives a metal weak moments that the real one lacks, so this one's may not be real."]}, "run_times": {"this_property": ["r²SCAN single point with electric field gradients (10 atoms, 1,452 k-points, spin-polarised): 2.3 min on 16 vCPUs (Intel Xeon).", "r²SCAN single point with electric field gradients on a coarser k-mesh as a check, 3 runs (10 atoms, 864 k-points, spin-polarised): 3.1 to 8.0 min each on 4 vCPUs (Intel Xeon), summing to 15 min.", "r²SCAN search for the lowest filling of the orbitals with electric field gradients on a coarser k-mesh as a check (10 atoms, 864 k-points, spin-polarised): 4.7 min on 4 vCPUs (Intel Xeon).", "r²SCAN single point (10 atoms, 507 k-points, spin-polarised): 33 s on 16 vCPUs (AMD EPYC).", "Together these used 2.0 vCPU-hours."]}}